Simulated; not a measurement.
{"formula": "CrTiNbO6", "space_group": "P4_2nm", "property": "band gap", "method": {"name": "HSE06, without phonons or spin–orbit coupling", "program": "dft", "known_error": "In our tests on 44 magnetic insulators of 3d metals, HSE06 missed the measured gap, mostly an edge of absorption, by 0.7 eV on average, and was usually too wide."}, "notes": ["Whether the gap is direct is judged in the zone of the magnetic cell, which is twice as large as the crystal's primitive cell and folds its bands.", "Excitations within a partly filled d shell can absorb light far below this gap.", "The remaining notes are on the crystal's structure and ground state.", "r²SCAN+U can choose the wrong magnetic order, or give one to a crystal that really has none."], "values": {"band_gap_eV": 3.35, "gap_type": "indirect", "least_direct_gap_eV": 3.43, "sizes_of_the_largest_moments_within_atomic_spheres_μB": {"Cr": 2.45}}, "structure": {"cell": {"a": 4.634, "c": 8.995}, "sites": [["Cr", "2a", 0, 0, 0], ["Ti", "2a", 0, 0, 0.3311], ["Nb", "2a", 0, 0, 0.667], ["O", "4c", 0.1943, 0.1943, 0.1685], ["O", "4c", 0.1951, 0.1951, 0.499], ["O", "4c", 0.1984, 0.1984, 0.8318]], "relaxed_in": "r²SCAN+U (U = 1 eV on Cr and 1.4 eV on Ti)", "starting_structure": "a calculated one from the Materials Project"}, "ground_state": {"method": "r²SCAN+U", "program": "dft", "energy_above_hull_meV_per_atom": 7, "band_gap_eV": 2.1, "magnetic_order": "antiferromagnetic"}, "run_times": {"this_property": ["HSE06 single point with band energies (36 atoms, 45 k-points, bands at 11 k-points, spin-polarised): 1.9 min on 32 vCPUs (AMD EPYC)."]}}